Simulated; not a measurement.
{"series": "dissociative adsorption, as the face changes (reaction: Zn(C₂H₅)₂(g) → ZnC₂H₅* + C₂H₅*; crystal: GaP; cover of the other sites: none)", "what_changes": "the face", "about": "These values are gathered from the members' own records, and the series may have further members that aren't given here. A pair of members is compared in the methods that have both. The methods disagree on it if two put it in opposite orders, each by more than any stated margin, and it's otherwise too close to tell if one is within that margin. Signs are counted likewise. A percentage is null where the mean size is within the margin. Agreement between methods doesn't show that they're right.", "quantities": [{"quantity": "the adsorption energy, in eV", "methods_and_checks": ["Plane-wave PAW DFT on slabs in VASP 6.6.1, with no zero-point terms. A learned potential proposed the structures, r²SCAN+rVV10 converged them, and any other method is a single point on those. This sort of step missed our check against measurements. Against 3 measured activation energies of hydrides' and HCl's sticking on Si(001) and Ge(001), with zero-point terms added and the lowest of our mechanisms for each, r²SCAN+rVV10 was off by 0.33 eV on average (98% of their mean size), and too low in each. On the same structures the error was 0.26 eV (77%) in HSE06-D3(BJ), 0.21 eV (62%) in rev-vdW-DF2, 0.19 eV (57%) in RPBE. An apparent activation energy of sticking is only a rough measure of the saddle's energy from the gas. These checks, and any counts of repeated searches, are from calculations in our DFT code, another code. On our DFT code's structures for 81 cases, VASP's barriers and energies differed from that code's by a mean 0.016 eV in r²SCAN+rVV10 (1.4% of their mean size), by 0.009 eV or less in HSE06-D3(BJ) and RPBE (under 1%), and by 0.031 eV in rev-vdW-DF2 (3%). In the 38 quickest of 64 cases that were repeated whole, r²SCAN+rVV10's values differed by a median 0.013 eV (1%). But three of those searches ended with another path or site, and had values up to fourfold, or 1.5 eV, apart. RPBE has no dispersion term, so can put a state that dispersion binds, as it does a large adsorbed molecule, far too high. The methods' agreement is therefore also counted without it."], "members": [{"member": "(001)-2×4 with mixed dimers, at the two atoms of one dimer (bare Ga and bare P)", "r²SCAN+rVV10": -0.78, "HSE06-D3(BJ)": -0.88, "rev-vdW-DF2": -0.61, "RPBE": 0.29}, {"member": "(110), at two bonded surface atoms (bare Ga and bare P)", "r²SCAN+rVV10": -1.13, "HSE06-D3(BJ)": -1.24, "rev-vdW-DF2": -0.87, "RPBE": 0.3}], "agreement": {"margin": 0.03, "all methods but RPBE": {"on_each_member's_sign": {"agree": 2, "disagree": 0}, "on_each_pair's_order": {"agree": 1, "disagree": 0}}, "all methods": {"on_each_member's_sign": {"agree": 0, "disagree": 2}, "on_each_pair's_order": {"agree": 0, "disagree": 0, "too_close_to_tell": 1}}, "HSE06-D3(BJ) against r²SCAN+rVV10": {"on_each_member's_sign": {"agree": 2, "disagree": 0}, "on_each_pair's_order": {"agree": 1, "disagree": 0}, "mean_difference": -0.105, "mean_absolute_difference_as_percent_of_the_mean_size": 11.0, "mean_absolute_difference_in_changes_between_members_as_percent_of_their_mean_size": 2.9}, "rev-vdW-DF2 against r²SCAN+rVV10": {"on_each_member's_sign": {"agree": 2, "disagree": 0}, "on_each_pair's_order": {"agree": 1, "disagree": 0}, "mean_difference": 0.215, "mean_absolute_difference_as_percent_of_the_mean_size": 22.5, "mean_absolute_difference_in_changes_between_members_as_percent_of_their_mean_size": 25.7}, "RPBE against r²SCAN+rVV10": {"on_each_member's_sign": {"agree": 0, "disagree": 2}, "on_each_pair's_order": {"agree": 0, "disagree": 0, "too_close_to_tell": 1}, "mean_difference": 1.25, "mean_absolute_difference_as_percent_of_the_mean_size": 130.9, "mean_absolute_difference_in_changes_between_members_as_percent_of_their_mean_size": 102.9}}}, {"quantity": "the reaction energy, in eV", "methods_and_checks": ["Plane-wave PAW DFT on slabs in VASP 6.6.1, with no zero-point terms. A learned potential proposed the structures, r²SCAN+rVV10 converged them, and any other method is a single point on those. This sort of step missed our check against measurements. Against 3 measured activation energies of hydrides' and HCl's sticking on Si(001) and Ge(001), with zero-point terms added and the lowest of our mechanisms for each, r²SCAN+rVV10 was off by 0.33 eV on average (98% of their mean size), and too low in each. On the same structures the error was 0.26 eV (77%) in HSE06-D3(BJ), 0.21 eV (62%) in rev-vdW-DF2, 0.19 eV (57%) in RPBE. An apparent activation energy of sticking is only a rough measure of the saddle's energy from the gas. These checks, and any counts of repeated searches, are from calculations in our DFT code, another code. On our DFT code's structures for 81 cases, VASP's barriers and energies differed from that code's by a mean 0.016 eV in r²SCAN+rVV10 (1.4% of their mean size), by 0.009 eV or less in HSE06-D3(BJ) and RPBE (under 1%), and by 0.031 eV in rev-vdW-DF2 (3%). In the 38 quickest of 64 cases that were repeated whole, r²SCAN+rVV10's values differed by a median 0.013 eV (1%). But three of those searches ended with another path or site, and had values up to fourfold, or 1.5 eV, apart. RPBE has no dispersion term, so can put a state that dispersion binds, as it does a large adsorbed molecule, far too high. The methods' agreement is therefore also counted without it."], "members": [{"member": "(001)-2×4 with mixed dimers, at the two atoms of one dimer (bare Ga and bare P)", "r²SCAN+rVV10": -1.62, "HSE06-D3(BJ)": -1.75, "rev-vdW-DF2": -1.42, "RPBE": -0.83}, {"member": "(110), at two bonded surface atoms (bare Ga and bare P)", "r²SCAN+rVV10": -1.79, "HSE06-D3(BJ)": -1.97, "rev-vdW-DF2": -1.55, "RPBE": -0.52}], "agreement": {"margin": 0.03, "all methods but RPBE": {"on_each_member's_sign": {"agree": 2, "disagree": 0}, "on_each_pair's_order": {"agree": 1, "disagree": 0}}, "all methods": {"on_each_member's_sign": {"agree": 2, "disagree": 0}, "on_each_pair's_order": {"agree": 0, "disagree": 1}}, "HSE06-D3(BJ) against r²SCAN+rVV10": {"on_each_member's_sign": {"agree": 2, "disagree": 0}, "on_each_pair's_order": {"agree": 1, "disagree": 0}, "mean_difference": -0.155, "mean_absolute_difference_as_percent_of_the_mean_size": 9.1, "mean_absolute_difference_in_changes_between_members_as_percent_of_their_mean_size": 29.4}, "rev-vdW-DF2 against r²SCAN+rVV10": {"on_each_member's_sign": {"agree": 2, "disagree": 0}, "on_each_pair's_order": {"agree": 1, "disagree": 0}, "mean_difference": 0.22, "mean_absolute_difference_as_percent_of_the_mean_size": 12.9, "mean_absolute_difference_in_changes_between_members_as_percent_of_their_mean_size": 23.5}, "RPBE against r²SCAN+rVV10": {"on_each_member's_sign": {"agree": 2, "disagree": 0}, "on_each_pair's_order": {"agree": 0, "disagree": 1}, "mean_difference": 1.03, "mean_absolute_difference_as_percent_of_the_mean_size": 60.4, "mean_absolute_difference_in_changes_between_members_as_percent_of_their_mean_size": 282.4}}}]}